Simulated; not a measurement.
{"formula": "Cu2ZnGeS4", "space_group": "Pmn2_1", "property": "electronic permittivity and Born charges", "method": {"name": "HSE06 perturbation theory, with the ions held, on the structure from r²SCAN", "program": "dft", "known_error": "In our tests of HSE06 on 19 crystals without moments, the electronic permittivity was typically 2% from the measured one, and at worst 35% too low."}, "notes": ["Those differ slightly, which adds to the error of any difference between the runs, and can by itself fail a check.", "The indices and the reflectance, at normal incidence, hold well below the gap and above the vibrations, and the polarisability is by Clausius and Mossotti's relation. A single permittivity is a mean over directions, and the single index and the reflectance follow from the mean electronic permittivity. The principal indices are listed lowest first, and the birefringence is their spread.", "Tensors have x along a and y in the plane of a and b, and a Born tensor is that of the atom at its site's listed position, with a row for each direction of the field. An element's sites are numbered in the structure's order.", "The structure's stability wasn't tested in HSE06.", "The remaining notes are on the crystal's structure and ground state.", "A real form can lie above another if it is made at high pressure or temperature. DFT can also misrank two forms, as r²SCAN puts rutile above anatase, and hcp Co above bcc.", "r²SCAN puts Cu's and Ag's filled d levels too high, so such a compound's gap is typically 0.6 to 1.1 eV too narrow, and can close."], "caution": "Some of these results are doubtful; see the notes after them.", "values": {"electronic_permittivity": 6.56, "refractive_index": 2.56, "principal_refractive_indices": [2.505, 2.57, 2.609], "birefringence": 0.104, "reflectance_below_the_gap": 0.192, "electronic_polarisability_Å3_per_formula_unit": 23.0, "electronic_permittivity_tensor": [[6.27, 0, 0], [0, 6.6, 0], [0, 0, 6.81]], "born_charges_e": [{"site": "Cu", "mean": 0.66, "tensor": [[0.61, -0.09, -0.07], [0.02, 0.7, -0.04], [0.06, 0.07, 0.68]]}, {"site": "Zn", "mean": 2.08, "tensor": [[2.27, 0, 0], [0, 1.81, 0.17], [0, -0.26, 2.16]]}, {"site": "Ge", "mean": 2.84, "tensor": [[2.85, 0, 0], [0, 2.66, -0.02], [0, 0.01, 3.01]]}, {"site": "S1", "mean": -1.59, "tensor": [[-0.94, 0, 0], [0, -1.85, -0.59], [0, -0.35, -2.0]]}, {"site": "S2", "mean": -1.53, "tensor": [[-0.94, 0, 0], [0, -1.52, 0.26], [0, 0.46, -2.13]]}, {"site": "S3", "mean": -1.56, "tensor": [[-2.23, -0.07, 0.04], [-0.09, -1.24, 0.22], [0.12, 0.14, -1.2]]}]}, "measured": ["Measured on Cu2ZnGeS4 (phase not stated): electronic permittivity 6.3 (Sellmeier extrapolation to infinite wavelength, spectroscopic ellipsometry).", "Measured on Cu2ZnGeS4 (I-4): refractive index 2.65 (at 886 nm, variable-angle spectroscopic ellipsometry).", "Measured on Cu2ZnGeS4 (phase not stated): refractive index 2.65 (at 886 nm, at photon energy 1.4 eV)."], "structure": {"cell": {"a": 7.414, "b": 6.482, "c": 6.17}, "sites": [["Cu", "4b", 0.2492, 0.17, 0], ["Zn", "2a", 0, 0.3437, 0.4924], ["Ge", "2a", 0, 0.6672, 0.9924], ["S", "2a", 0, 0.341, 0.8723], ["S", "2a", 0, 0.678, 0.3571], ["S", "4b", 0.2441, 0.8379, 0.8686]], "relaxed_in": "r²SCAN", "starting_structure": "a calculated one from the Materials Project"}, "ground_state": {"method": "r²SCAN", "program": "dft", "energy_above_hull_meV_per_atom": 6, "magnetic_order": "none"}, "notes_on_the_results": {"notes": ["The field's k-mesh was a little too coarse. So HSE06's response is corrected by two thirds of the change that r²SCAN shows from that mesh to a converged one, since HSE06's electronic permittivity changed by about that share in our tests. Uncorrected, the mean electronic permittivity is 6.42.", "Where the gap without exact exchange is narrow or closed, as it is here, HSE06's electronic permittivity can be far off.", "The remaining notes are on the crystal's structure and ground state.", "The crystal lies 6 meV per atom above another structure of this formula, one from our own calculations in space group I-4."]}, "run_times": {"this_property": ["HSE06 single point (16 atoms, 36 k-points): 32 s on 16 vCPUs (AMD EPYC).", "HSE06 DFPT permittivity and Born charges with their ground state (16 atoms, 36 k-points): 20 min on 32 vCPUs (AMD EPYC).", "r²SCAN DFPT permittivity and Born charges with their ground state (16 atoms, 36 k-points): 2.8 min on 16 vCPUs (AMD EPYC).", "r²SCAN DFPT permittivity and Born charges with their ground state (16 atoms, 96 k-points, 294-point k-mesh for the density and further k-points of its own for the field's response): 2.2 min on 16 vCPUs (AMD EPYC).", "Together these used 12 vCPU-hours."]}}